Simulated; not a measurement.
{"material": "Ti(0001) on TiSi(001) (FeB structure)", "family": "metal films on ceramics with which they would react", "design": {"metal": "Ti(0001)", "substrate": "TiSi(001)"}, "interface": "Ti(0001) on TiSi(001) (FeB structure)", "metal_structure": "hcp", "model": "A clean film on a clean face, at 0 K. It is strained to a common cell with at least six of its atoms to a layer, and never to a smaller one or a multiple of that, even where the two lattices match, so it usually meets the face at many different sites. The work of adhesion is the work to part them, or twice the metal's surface energy if that is less. The contact angle follows from it by the Young–Dupré equation.", "method": "r²SCAN+rVV10 with PAW at 450 eV, in the DFT code. The learned potential PET-MAD searched for the face's reconstruction and the film's placing, and DFT relaxed the lowest that it found, with the ceramic's lower half held and the film's outer layers rigid. There is no dipole correction. The metal's surface energy is for the film's own strain, by r²SCAN+rVV10, with its own PAW datasets and a smooth cutoff centred on 360 eV. The crystal was strained in the plane as the film is, and its planes' spacing was relaxed. A slab of eight such planes, with one cell in the plane and so no room to reconstruct, was relaxed along its normal, and counted from that crystal. Left free, its planes had moved sideways by under 0.5 Å. With no strain that method gives 2.40 J/m², against 2.40 at 450 eV in the DFT code. Each material's crystal, the ceramic's surface energy and an insulator's band edges were calculated once beforehand, and aren't among this design's timed runs. The crystals and edges are from the DFT code, and a surface energy whose method isn't given above is from the DFT code.", "check_against_measurements": {"summary": "This method failed its check. On 45 pairs that would react, changes in the work of adhesion were 1.3 J/m² from those of liquid drops, mostly read at second hand, where 0.45 was allowed and predicting none gives 0.94. Under half of the large changes had the right sign. The drops' works were divided by 0.78, for temperature. A real drop lies on the products of its reaction, while this film lies on the unreacted crystal. The angle was not scored, and the height and any barrier are unchecked.", "properties": {}}, "caution": "Some of these results are doubtful; see the notes after them.", "work_of_adhesion_J_per_m2": 4.32, "work_to_part_J_per_m2": 4.32, "work_to_part_before_sides_relax_J_per_m2": 5.04, "work_to_part_by_PET_MAD_J_per_m2": 3.99, "given_back_as_sides_relax_J_per_m2": {"film": 0.51, "ceramic": 0.2}, "contact_angle_degrees": 46, "metal_surface_energy_J_per_m2": 2.55, "ceramic_surface_energy_mean_of_both_faces_J_per_m2": 2.23, "first_layer_above_highest_ceramic_atom_angstrom": 1.81, "first_layer_to_nearest_ceramic_atom": {"Ti–Ti": {"least_angstrom": 2.7, "mean_angstrom": 2.93, "film_atoms": 7, "film_atoms_near_the_least": 4, "near_means_within_angstrom": 0.35}, "Ti–Si": {"least_angstrom": 2.57, "mean_angstrom": 2.83, "film_atoms": 7, "film_atoms_near_the_least": 6, "near_means_within_angstrom": 0.35}}, "in_the_top_angstrom_of_a_cell_of_the_bare_face": "2 Si and 1 Ti", "area_angstrom2": 47.1, "film_principal_strains": [-0.0326, -0.0635], "angle_as_laid_between_film_shortest_in_plane_bond_and_face_shortest_repeat_degrees": 19.7, "k_mesh": [4, 4, 1], "crystals": ["TiSi is indexed in Pnma, with a = 6.490 Å, b = 3.627 Å, c = 4.982 Å, as DFT relaxed it. It started from the Materials Project's entry mp-7092, which PET-MAD relaxed first."], "structure_relaxed_by_PET_MAD": {"cell_angstrom": [[0.0, -7.255, 0.0], [6.49, -3.627, 0.0], [0.0, 0.0, 28.964]], "elements": ["Ti", "Ti", "Si", "Si", "Si", "Si", "Ti", "Ti", "Ti", "Ti", "Si", "Si", "Si", "Si", "Ti", "Ti", "Ti", "Ti", "Si", "Si", "Si", "Si", "Ti", "Ti", "Ti", "Ti", "Si", "Si", "Si", "Si", "Ti", "Ti", "Ti", "Ti", "Ti", "Ti", "Ti", "Ti", "Ti", "Ti", "Ti", "Ti", "Ti", "Ti", "Ti", "Ti", "Ti", "Ti", "Ti", "Ti", "Ti", "Ti", "Ti", "Ti", "Ti", "Ti", "Ti", "Ti", "Ti", "Ti"], "positions_angstrom": [[1.358, -6.347, 5.613], [1.358, -2.719, 5.613], [3.041, -4.533, 5.5], [3.041, -8.161, 5.5], [6.218, -4.533, 6.439], [6.218, -8.161, 6.439], [4.352, -6.347, 6.701], [4.352, -2.72, 6.701], [2.085, -4.534, 7.97], [2.085, -8.161, 7.97], [0.266, -6.348, 8.013], [0.266, -2.72, 8.013], [3.531, -6.348, 9.078], [3.531, -2.72, 9.078], [5.349, -4.534, 9.159], [5.349, -8.162, 9.159], [1.157, -6.338, 10.431], [1.154, -2.729, 10.43], [2.968, -4.532, 10.545], [2.964, -8.162, 10.532], [6.218, -4.527, 11.536], [6.216, -8.164, 11.584], [4.381, -6.351, 11.7], [4.381, -2.716, 11.707], [2.111, -4.527, 12.996], [2.136, -8.162, 12.964], [0.308, -6.36, 12.996], [0.295, -2.705, 12.976], [3.466, -6.364, 14.259], [3.464, -2.693, 14.278], [5.255, -4.527, 13.991], [5.394, -8.16, 14.168], [3.264, -8.117, 16.194], [5.007, -10.348, 16.465], [7.548, -10.391, 15.463], [5.0, -13.159, 16.448], [7.552, -13.279, 15.401], [6.52, -15.41, 16.699], [2.79, -11.801, 16.043], [7.292, -11.994, 18.076], [1.88, -10.836, 18.568], [4.565, -11.599, 18.848], [2.714, -13.531, 18.387], [5.538, -14.117, 18.927], [3.774, -8.93, 18.769], [6.519, -16.763, 18.893], [2.42, -8.068, 21.15], [3.348, -10.659, 21.15], [6.129, -11.178, 21.15], [4.275, -13.25, 21.15], [7.056, -13.769, 21.15], [5.202, -15.841, 21.15], [1.493, -12.732, 21.15], [7.365, -12.214, 23.464], [1.802, -11.178, 23.464], [4.584, -11.696, 23.464], [2.729, -13.768, 23.464], [5.511, -14.287, 23.464], [3.657, -9.105, 23.464], [6.438, -16.878, 23.464]]}, "structure_relaxed_by_DFT": {"cell_angstrom": [[0.0, -7.255, 0.0], [6.49, -3.627, 0.0], [0.0, 0.0, 28.964]], "elements": ["Ti", "Ti", "Si", "Si", "Si", "Si", "Ti", "Ti", "Ti", "Ti", "Si", "Si", "Si", "Si", "Ti", "Ti", "Ti", "Ti", "Si", "Si", "Si", "Si", "Ti", "Ti", "Ti", "Ti", "Si", "Si", "Si", "Si", "Ti", "Ti", "Ti", "Ti", "Ti", "Ti", "Ti", "Ti", "Ti", "Ti", "Ti", "Ti", "Ti", "Ti", "Ti", "Ti", "Ti", "Ti", "Ti", "Ti", "Ti", "Ti", "Ti", "Ti", "Ti", "Ti", "Ti", "Ti", "Ti", "Ti"], "positions_angstrom": [[1.358, -6.347, 5.613], [1.358, -2.719, 5.613], [3.041, -4.533, 5.5], [3.041, -8.161, 5.5], [6.218, -4.533, 6.439], [6.218, -8.161, 6.439], [4.352, -6.347, 6.701], [4.352, -2.72, 6.701], [2.085, -4.534, 7.97], [2.085, -8.161, 7.97], [0.266, -6.348, 8.013], [0.266, -2.72, 8.013], [3.531, -6.348, 9.078], [3.531, -2.72, 9.078], [5.349, -4.534, 9.159], [5.349, -8.162, 9.159], [1.143, -6.346, 10.441], [1.144, -2.732, 10.44], [2.96, -4.537, 10.557], [2.963, -8.166, 10.539], [6.196, -4.539, 11.529], [6.194, -8.172, 11.58], [4.362, -6.353, 11.697], [4.362, -2.727, 11.7], [2.068, -4.544, 12.993], [2.115, -8.177, 12.942], [0.279, -6.374, 13.011], [0.272, -2.714, 12.994], [3.421, -6.385, 14.225], [3.418, -2.71, 14.249], [5.203, -4.544, 13.98], [5.353, -8.169, 14.142], [3.216, -8.14, 16.167], [4.986, -10.36, 16.418], [7.535, -10.417, 15.46], [4.984, -13.205, 16.368], [7.531, -13.26, 15.421], [6.526, -15.433, 16.578], [2.768, -11.814, 16.016], [7.355, -11.987, 18.17], [1.886, -10.818, 18.504], [4.625, -11.598, 18.774], [2.757, -13.522, 18.376], [5.562, -14.128, 18.816], [3.83, -8.946, 18.686], [6.537, -16.753, 18.756], [2.449, -8.039, 21.093], [3.376, -10.63, 21.093], [6.158, -11.148, 21.093], [4.304, -13.22, 21.093], [7.085, -13.739, 21.093], [5.231, -15.811, 21.093], [1.522, -12.702, 21.093], [7.394, -12.184, 23.406], [1.831, -11.148, 23.406], [4.613, -11.666, 23.406], [2.758, -13.739, 23.406], [5.54, -14.257, 23.406], [3.686, -9.075, 23.406], [6.467, -16.848, 23.406]]}, "notes_on_the_results": {"warnings": ["The first layer's atoms have moved sideways against one another by 0.5 Å in rms, so that layer has turned or rearranged under the rest of the film, and the results are for that structure. In PET-MAD this placing takes 3.99 J/m² to part, against a median of 3.99 for all 16.", "Relaxed from where they part, the two sides would give 4.40 J/m². The work to part is less, since a side lies lower when it's relaxed as it was first made.", "To fit the cell, the film's area is reduced by over 5%. The metal's surface energy is that strained film's. The comparison with measurements used unstrained ones, so it doesn't test this one.", "The work to part, the contact angle and any cap on the work of adhesion are the strained film's too. A thick film or a drop would shed the strain, and its values would need a less strained cell.", "By PET-MAD's energies of known phases, these two would react, by 0.21 eV an atom. This is their contact before any new phase has grown."]}, "run_times": ["search of a film's placings with PET-MAD (60 atoms): 78 s on 16 vCPUs (AMD EPYC).", "r²SCAN+rVV10 relaxation of a slab, 5 runs (28 to 60 atoms): 73 to 940 s each on 16 vCPUs (Intel Xeon).", "r²SCAN+rVV10 relaxation of a metal's crystal and slab, 4 runs (2 to 8 atoms): 16 to 120 s each on 16 vCPUs (AMD EPYC, Intel Xeon)."]}